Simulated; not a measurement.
{"formula": "Mg(XeF2)2(AsF6)2", "space_group": "Pbam", "property": "large polarons", "method": {"name": "r²SCAN+rVV10, by Fröhlich's model and Feynman's solution of it, from the band masses, the Born charges and the vibrations at Γ, with the response to a field in r²SCAN", "program": "dft", "known_error": "In our tests on six simple semiconductors and halides, the electrons' coupling lay within 20% of the value that follows from measurements in five (listed by Devreese, arXiv:cond-mat/0004497) and was half of it in CuCl (whose measured phonon we took from memory), and holes, edges of d or f bands and compounds of Pb, Bi or Po weren't tested."}, "notes": ["Spin–orbit coupling is left out. Where an edge is made of the levels of As or Xe, other than s levels, it can change that carrier's mass severalfold, and the other values change with the mass.", "Masses are in electron masses, at the polar phonons' energy from each band edge, and α is the Fröhlich coupling. The model leaves out short-range forces, which can trap a carrier whatever its α.", "Here k is in the reciprocal vectors of the cell that is given.", "The remaining notes are on the crystal's structure and ground state.", "The gap of a halide in r²SCAN+rVV10 is typically 25 to 35% too narrow, by our tests.", "With spin–orbit coupling a gap in r²SCAN+rVV10 is usually too narrow, so it needn't be nearer the real one than the gap without."], "caution": "Some of these results are doubtful; see the notes after them.", "structure": {"cell": {"a": 9.13, "b": 13.553, "c": 5.37}, "sites": [["Mg", "2a", 0, 0, 0], ["As", "4h", 0.2328, 0.075, 0.5], ["Xe", "4g", 0.1362, 0.3362, 0], ["F", "4g", -0.0419, 0.2569, 0], ["F", "4g", 0.1731, 0.9198, 0], ["F", "4h", 0.2421, 0.2013, 0.5], ["F", "4h", 0.2945, 0.4494, 0.5], ["F", "8i", 0.0909, 0.0851, 0.2694], ["F", "8i", 0.1388, 0.5657, 0.2681]], "relaxed_in": "r²SCAN+rVV10", "starting_structure": "a measured one from the Crystallography Open Database"}, "values": {"electron_frohlich_coupling": 11.5, "electron_polaron_binding_meV": null, "electron_polaron_mass_m_e": null, "hole_frohlich_coupling": 15.9, "hole_polaron_binding_meV": null, "hole_polaron_mass_m_e": null, "mean_longitudinal_polar_phonon_meV": 40}, "ground_state": {"method": "r²SCAN+rVV10", "program": "dft", "energy_above_hull_meV_per_atom": 0, "magnetic_order": "none"}, "notes_on_the_results": {"notes": ["ε∞ is 2.10 and ε₀ is 4.08, and 1/ε∞ − 1/ε₀, as a mean over directions, is 0.230. The longitudinal polar modes that screen most lie between 11 and 92 meV. One mean stands for them only roughly.", "Electrons, at Γ: the conductivity mass is 5.0, and α uses ⟨√m⟩² = 6.0. Summed over the polar modes, α is 11.46, and with a mean phonon of 40 meV the length √(ħ/2mω) is 4.0 Å. The polaron is bound by 667 meV, and its mass is 2900. With the band's anisotropy, the coupling is taken to add to the polaron's mass as α = 14.06 would in a round band. The polaron's binding and mass count as no value, since so strongly coupled a carrier may well trap itself and hop, which a large polaron's model doesn't describe.", "Holes, at the zone-boundary point k = (0, 0, 0.5): the conductivity mass is 6.6, and α uses ⟨√m⟩² = 11, over 2 bands. Summed over the polar modes, α is 15.94, and with a mean phonon of 38 meV the length √(ħ/2mω) is 3.0 Å. The polaron is bound by 1150 meV, and its mass is 60000. With the band's anisotropy, the coupling is taken to add to the polaron's mass as α = 26.52 would in a round band. The bands' mixing, which is left out, would make the polaron heavier. By direction and band, the masses run from about 2.3 to 250 or more, so one mass stands for them only roughly. The polaron's binding and mass count as no value, since so strongly coupled a carrier may well trap itself and hop, which a large polaron's model doesn't describe. At Γ the valence bands are within 0.04 eV of this edge, which a parabola with that conductivity mass wouldn't be, so the holes' values are rough.", "The remaining notes are on the crystal's structure and ground state.", "The crystal's relaxation moved far from the starting structure.", "Its volume ends 8% smaller and its cell's b ends 11% shorter than in the measured structure from which it began. The calculation leaves out thermal and zero-point expansion.", "The ground state's band edges weren't searched for again with spin–orbit coupling, so its gap with that may be too wide."]}, "run_times": {"this_property": ["r²SCAN+rVV10 finite-difference Γ-point phonons with their ground state (42 atoms, 16 k-points): 16 s on one H100 GPU.", "r²SCAN DFPT permittivity and Born charges with their ground state (42 atoms, 16 k-points, further k-points of its own for the field's response): 59 s on 16 vCPUs (AMD EPYC).", "r²SCAN+rVV10 single point with band energies, 6 runs (42 atoms, 16 k-points): from 9 s (bands at 8 k-points) to 52 s (bands at 56 k-points) on 16 vCPUs, summing to 3.0 min.", "Together these used 63 vCPU-minutes and 16 s of an H100."]}}